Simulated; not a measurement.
{"formula": "RbPuGe2Cl8", "space_group": "P-1", "property": "relaxed structure and formation energy", "method": {"name": "r²SCAN+U (U = 1 eV on Pu)", "program": "dft", "known_error": "On 18 oxides and halides of Np and Pu in our tests, each left out of the fit of its elements' energies, it missed measured formation enthalpies by 0.04 eV per atom on average, but, partly against estimated enthalpies, it put some halides 0.05 to 0.27 too low."}, "notes": ["A learned potential took the relaxation's first steps, and DFT finished it. No distortion of lower symmetry was looked for, except any that an order of spins or orbitals brings, so the crystal may be unstable against one.", "The values with spin–orbit coupling rest on a further run, with no atom moved and the spins started along c. All the others leave it out.", "The hull is built from a list of measured and predicted phases of these elements, in the same method. Most of those were relaxed by a learned potential and then loosely by DFT, which in a few left the potential's cell as it was.", "The energies of the metals with a U, and of O₂, F₂ and Cl₂, each have a shift that is fitted to measured formation enthalpies.", "The density takes Pu's mass number as 244.", "A label such as Cl1 counts that element's sites, in the structure's order.", "The formation energy is relative to bcc Rb, Pu's fitted energy, diamond Ge and Cl₂'s fitted energy.", "Our list of phases has no other structure of this formula, so none was compared.", "The moments on plutonium are the spins alone, without the orbital moment, which opposes the spin and is usually as large or larger. The real moments on plutonium, and their order, may be quite different, or they may vanish. With five 5f electrons plutonium's real moment is about 1 μB at most, and with six it is zero, so a larger spin here doesn't mean a larger real moment.", "Plutonium has no stable isotope, so this crystal is radioactive.", "The formation energy isn't corrected for spin–orbit coupling.", "In our tests on NpO₂ and PuO₂, the gap in r²SCAN+U was 0.9 to 1.4 eV too narrow (against the measured gaps in McCleskey et al., J. Appl. Phys. 113, 013515, 2013).", "With spin–orbit coupling a gap in r²SCAN+U is usually too narrow, so it needn't be nearer the real one than the gap without.", "r²SCAN+U can choose the wrong magnetic order, or give one to a crystal that really has none."], "caution": "Some of these results are doubtful; see the notes after them.", "structure": {"cell": {"a": 6.086, "b": 6.897, "c": 9.35, "alpha": 84, "beta": 88.82, "gamma": 87.02}, "sites": [["Rb", "1a", 0, 0, 0], ["Pu", "1b", 0, 0, 0.5], ["Ge", "2i", 0.4796, 0.4624, 0.2642], ["Cl", "2i", 0.2248, 0.8219, 0.2976], ["Cl", "2i", 0.2532, 0.3326, 0.4615], ["Cl", "2i", 0.2813, 0.862, 0.7185], ["Cl", "2i", 0.2595, 0.3828, 0.0882]], "relaxed_in": "r²SCAN+U (U = 1 eV on Pu)", "before_relaxation": {"source": "a calculated one from the Alexandria database", "space_group": "P-1", "cell": {"a": 6.339, "b": 7.043, "c": 9.388, "alpha": 87, "beta": 89.9, "gamma": 85.21}, "sites": [["Rb", "1a", 0, 0, 0], ["Pu", "1b", 0, 0, 0.5], ["Ge", "2i", 0.4581, 0.4498, 0.2732], ["Cl", "2i", 0.2134, 0.8067, 0.2992], ["Cl", "2i", 0.237, 0.3169, 0.4593], ["Cl", "2i", 0.2728, 0.8615, 0.7135], ["Cl", "2i", 0.2748, 0.3647, 0.0799]]}}, "values": {"formation_energy_eV_per_atom": -1.602, "energy_above_hull_meV_per_atom": 67, "band_gap_eV": 1.99, "gap_is_direct": true, "least_direct_gap_eV": 1.99, "density_g_per_cm3": 3.23, "volume_Å3_per_atom": 32.48, "magnetic_order": "ferromagnetic", "kind_of_order_is_decided_in_this_method": false, "net_moment_μB_per_formula_unit": 5.0, "band_gap_with_spin_orbit_eV": 1.8, "dimensions_of_bonding": 3, "is_polar": false, "nearest_neighbours_Å": {"Ge–Cl": 2.27, "Pu–Cl": 2.68, "Rb–Cl": 3.22}, "neighbours": {"Rb": "6 Cl (2 at 3.22, 2 at 3.31 and 2 at 3.33 Å)", "Pu": "6 Cl (2 at 2.68, 2 at 2.75 and 2 at 2.82 Å) [PuCl₆ octahedron, angles 85 to 95°]", "Ge": "4 Cl at 2.27 to 2.90 Å [GeCl₄, with angles of 84 to 170°]", "Cl1 and Cl3": "1 Pu at 2.68 to 2.75 Å, 1 Ge at 2.60 to 2.90 Å and 1 Rb at 3.22 to 3.31 Å", "Cl2": "1 Ge at 2.40 Å and 1 Pu at 2.82 Å", "Cl4": "1 Ge at 2.27 Å and 1 Rb at 3.33 Å"}, "lowest_mixture_of_other_formulas": [{"formula": "RbGeCl3", "space_group": "P2_1/m", "share_of_atoms": 0.417, "formation_energy_eV_per_atom": -1.498, "structure_is_from": "the Materials Project"}, {"formula": "PuCl3", "space_group": "P6_3/m", "share_of_atoms": 0.333, "formation_energy_eV_per_atom": -2.461, "structure_is_from": "the Materials Project"}, {"formula": "GeCl4", "space_group": "P2_1/c", "share_of_atoms": 0.208, "formation_energy_eV_per_atom": -1.079, "structure_is_from": "the Materials Project"}, {"formula": "Ge", "share_of_atoms": 0.042}], "energy_above_that_mixture_meV_per_atom": 67}, "notes_on_the_results": {"notes": ["The lowest orders that were compared lie within 1 meV per magnetic atom of each other, so in this method the crystal would order only below about 10 K, if at all, unless other pairs of spins couple more strongly.", "Through its 6 Cl, Pu shares corners with 6 Ge. Through its 4 Cl, Ge shares corners with 3 Pu. That count leaves out Rb.", "The magnetic order is undecided, since the lowest states are too close to rank with confidence.", "Occupations of the f shells' natural orbitals, out of 1 for each spin, with U = 1 eV on Pu: Pu, majority 1.00, 0.99 × 4, 0.08, 0.06 and minority 0.05, 0.04, 0.03, 0.02, 0.01 × 2, 0.00. These 5f orbitals are found without spin–orbit coupling, which would mix them, so the real states are combinations of them.", "The electrons with a U may settle in several states, and this is the lowest that a search found in this cell.", "The band gap is direct, at the zone-boundary point k = (0.5, 0.5, 0.5). Both edges of the gap belong to the majority spin. The valence bands are as high at the zone-boundary point k = (0, 0.5, 0), to within 0.01 eV. Here k is in the reciprocal axes of the conventional cell."]}, "run_times": {"relaxation_and_ground_state": ["The learned potential PET-OMat, first guess at the structure, which DFT may not use (12 atoms): 9 s on 4 vCPUs (AMD EPYC).", "r²SCAN+U single point, 7 runs (12 atoms, spin-polarised): from 26 s (18 k-points, light settings) to 5.9 min (24 k-points) on 4 vCPUs (Intel Xeon), summing to 11 min.", "r²SCAN+U single point, 8 runs (spin-polarised, light settings): from 12 s to 55 s (both of those: 24 atoms, 12 k-points) on 16 vCPUs (Intel Xeon), summing to 3.7 min.", "r²SCAN+U search for the lowest filling of the orbitals, 2 runs (12 atoms, 8 k-points, spin-polarised, light settings): 37 s to 4.0 min each on 4 vCPUs (Intel Xeon).", "r²SCAN+U relaxation, 3 runs (spin-polarised): from 2.5 min (12 atoms, 96 k-points, 2 steps) to 5.9 min (12 atoms, 24 k-points, 23 steps) on 16 vCPUs (Intel Xeon), summing to 12 min.", "r²SCAN+U single point with band energies, 3 runs (12 atoms, spin-polarised): from 28 s (18 k-points, bands at 18 k-points) to 2.0 min (96 k-points, bands at 108 k-points) on 16 vCPUs (Intel Xeon), summing to 3.7 min.", "r²SCAN+U+SOC single point with band energies, 2 runs (12 atoms, 18 k-points): 2.7 min (bands at 18 k-points) and 14 min (with a search for the band edges over many further k-points) on 16 vCPUs (Intel Xeon).", "Together these used 11 vCPU-hours."]}}